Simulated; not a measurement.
{"formula": "Ba2PdGa3", "space_group": "Pmm2", "property": "orbital make-up of the electronic states", "method": {"name": "r²SCAN, with Löwdin's projections of the states", "program": "our DFT code", "known_error": "In our tests on 61 crystals, our DFT code and VASP agreed within 0.05 eV on a centre and 1 point on a share nine times in ten, but another choice of orbitals often changes a share by 10 to 60% of itself, and typically moves a centre by 0.1 eV, or by 0.3 for an early metal's d and 0.7 for a metal's p."}, "notes": ["Our DFT code projects the states on free atoms' orbitals, made orthogonal by Löwdin's method, and our own script averages over energy, so counts and shares are approximate.", "A shell's centre is the mean energy of the middle 80% of its filled states, over all its element's atoms, and its marks are the means around their 10% and 90% points. Its count includes its share of the bonds, so a formally empty shell has one too.", "Energies are from the Fermi level, and states are counted down to −12 eV, or −17 for Ba 5p, Ga 4s and Ga 4p. A shell may have gaps between its marks, so its centre is a mean and needn't be a level. Weight in a distant band can pull a mark far out, and the centre too.", "Densities of states are of both spins, and are converged to about 5%, except beside narrow peaks and in dips. Those at the Fermi level are averaged over about 0.1 eV, so beside a steep edge they take in its tail.", "The rest of the states lies in shells that aren't named, such as most elements' outer s, or in no orbital, as between the atoms. Most metals' empty p shells aren't projected on, so their neighbours' counts and shares take in part of that weight.", "The empty d shell of Ba is projected on for the shares, and not for the counts.", "The d shell of Ba is wide enough to take in part of the neighbours' states, so its weight at the Fermi level can be too high.", "These states are calculated without spin–orbit coupling, which would split Ba 5p."], "caution": "The crystal's structure or ground state is in some doubt; see the notes after the results.", "structure": {"cell": {"a": 4.411, "b": 4.942, "c": 7.711}, "sites": [["Ba", "1a", 0, 0, 0], ["Ba", "1c", 0.5, 0, 0.4871], ["Pd", "1b", 0, 0.5, 0.327], ["Ga", "1b", 0, 0.5, 0.6607], ["Ga", "1d", 0.5, 0.5, 0.1571], ["Ga", "1d", 0.5, 0.5, 0.823]], "relaxed_in": "r²SCAN", "starting_structure": "a calculated one from the Alexandria database"}, "values": {"filled_shells": {"Ba 5p": {"electrons_per_atom": 5.9, "centre_eV": -13.69, "lower_mark_eV": -13.9, "upper_mark_eV": -13.3}, "Pd 4d": {"electrons_per_atom": 9.5, "centre_eV": -2.83, "lower_mark_eV": -3.5, "upper_mark_eV": -2.1}, "Ga 4s": {"electrons_per_atom": 1.3, "centre_eV": -6.1, "lower_mark_eV": -7.9, "upper_mark_eV": -2.3}, "Ga 4p": {"electrons_per_atom": 2.5, "centre_eV": -1.98, "lower_mark_eV": -7.0, "upper_mark_eV": -0.3}}, "states_at_the_fermi_level_per_eV_per_atom": 0.34, "mean_states_per_eV_per_atom_in_ranges_from_the_fermi_level": {"−1.5 to 0 eV": 0.59, "−0.3 to 0 eV": 0.62, "0 to 0.3 eV": 0.49, "0 to 1.5 eV": 0.61}, "shares_at_the_fermi_level_percent": {"Ga 4p": 54, "Ba 5d": 28, "Pd 4d": 7, "Ga 4s": 5, "the rest": 7}, "states_at_the_fermi_level_per_eV_per_atom_of_its_element": {"Ba 5d": 0.28, "Pd 4d": 0.14, "Ga 4s": 0.032, "Ga 4p": 0.36}}, "ground_state": {"method": "r²SCAN", "program": "our DFT code", "energy_above_hull_meV_per_atom": 53, "magnetic_order": "antiferromagnetic"}, "notes_on_the_results": {"notes": ["Within 1.5 eV of the Fermi level the density of states, per eV and atom and averaged over about 0.1 eV, is highest (0.83) at −0.25 eV. It stays above half of that from −1.38 to −0.08 eV. Within 1.5 eV of the Fermi level it is lowest (0.34) at the Fermi level.", "The remaining notes are on the crystal's structure and ground state.", "Only some starts reach its moments, and DFT often gives such a metal moments that the real one lacks, so this one's may not be real."]}, "run_times": {"this_property": ["Our DFT code, r²SCAN single point with density of states, 2 runs (12 atoms, 200 k-points, 960-point k-mesh for the density of states, spin-polarised): 86 s to 3.0 min each on 16 vCPUs.", "Of these, the runs added for the analysis of the shells (methods run: r²SCAN) used 23 vCPU-minutes.", "Of these, the runs added for the analysis of the Fermi level (methods run: r²SCAN) used 47 vCPU-minutes.", "A calculation may also rest on runs that weren't added for it."]}}